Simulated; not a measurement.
{"formula": "ScMnAl", "space_group": "Imma", "property": "relaxed structure and formation energy", "method": {"name": "r²SCAN", "program": "dft", "known_error": "On magnetic metals in our tests, it missed measured formation enthalpies by 0.08 eV per atom and volumes by 2% on average. Its competing phases and elements may have used any of our builds. Put on one zero, their energies agreed within 0.13 meV per atom in nine of ten, but about one magnetic run in fifty ended in another state."}, "notes": ["A learned potential took the relaxation's first steps, and DFT finished it. No distortion of lower symmetry was looked for, except any that an order of spins or orbitals brings, so the crystal may be unstable against one.", "The hull is built from a list of measured and predicted phases of these elements, in the same method. Most of those were relaxed by a learned potential and then loosely by DFT, which in a few left the potential's cell as it was.", "In our tests the cohesive energies of 22 transition metals missed by 0.4 eV per atom on average, and a compound carries its elements' errors in proportion.", "The states at the Fermi level are averaged over about 0.1 eV.", "The formation energy is relative to hcp Sc (ferromagnetic in r²SCAN, unlike the real metal; the moments lower that metal by about 40 meV per Sc atom), antiferromagnetic δ-Mn (lower in r²SCAN than its usual form) and fcc Al.", "r²SCAN can give a metal moments that are too large, or that the real one lacks, and can choose the wrong order.", "r²SCAN's large moments on Mn made several metals' volumes over 5% too large in our tests."], "caution": "Some of these results are doubtful; see the notes after them.", "structure": {"cell": {"a": 5.238, "b": 5.385, "c": 7.494}, "sites": [["Sc", "4e", 0, 0.25, 0.6229], ["Mn", "4c", 0.25, 0.25, 0.25], ["Al", "4a", 0, 0, 0]], "relaxed_in": "r²SCAN", "before_relaxation": {"source": "a calculated one from the Alexandria database", "space_group": "Imma", "cell": {"a": 5.226, "b": 5.272, "c": 7.253}, "sites": [["Sc", "4e", 0, 0.25, 0.6187], ["Mn", "4c", 0.25, 0.25, 0.25], ["Al", "4a", 0, 0, 0]]}}, "values": {"formation_energy_eV_per_atom": -0.397, "energy_above_hull_meV_per_atom": 12, "cohesive_energy_eV_per_atom": 4.01, "band_gap_eV": 0.0, "states_at_fermi_level_per_eV_per_atom": 0.76, "unenhanced_sommerfeld_coefficient_mJ_per_K2_per_mol_of_atoms": 1.78, "density_g_per_cm3": 3.99, "volume_Å3_per_atom": 17.61, "magnetic_order": "antiferromagnetic", "kind_of_order_is_decided_in_this_method": true, "net_moment_μB_per_formula_unit": 0.0, "dimensions_of_bonding": 3, "is_polar": false, "nearest_neighbours_Å": {"Mn–Mn": 2.62, "Mn–Al": 2.65, "Sc–Al": 3.09}, "neighbours": {"Sc": "6 Al (4 at 3.09 and 2 at 3.13 Å), 6 Mn (2 at 3.09 and 4 at 3.14 Å) and 4 Sc (2 at 3.24 and 2 at 3.26 Å)", "Mn": "2 Mn at 2.62 Å, 4 Al at 2.65 Å and 6 Sc (2 at 3.09 and 4 at 3.14 Å) [icosahedron]", "Al": "4 Mn at 2.65 Å, 2 Al at 2.69 Å and 6 Sc (4 at 3.09 and 2 at 3.13 Å) [icosahedron]"}, "lowest_mixture_of_other_formulas": [{"formula": "Sc6Mn5Al7", "space_group": "P6_3/mcm", "share_of_atoms": 0.857, "formation_energy_eV_per_atom": -0.44, "structure_is_by_analogy": true}, {"formula": "ScMn2", "space_group": "Fd-3m", "share_of_atoms": 0.143, "formation_energy_eV_per_atom": -0.138, "structure_is_by_analogy": true}], "energy_above_that_mixture_meV_per_atom": 0}, "notes_on_the_results": {"notes": ["The crystal lies 12 meV per atom above another structure of this formula, one from our own calculations in space group P4_122. That structure has a formation energy of −0.409 eV per atom and 17.5 Å³ per atom, and is listed with 12 atoms in its primitive cell. On its own mesh of k-points, that structure's gap is zero in r²SCAN.", "Against the structure on which the magnetic orders were first compared, the lowest one's relaxation strains the crystal by up to 3.7%."]}, "run_times": {"relaxation_and_ground_state": ["The learned potential PET-OMat, first guess at the structure, which DFT may not use (6 atoms): 13 s on 4 vCPUs (AMD EPYC).", "r²SCAN single point, 2 runs (6 atoms, spin-polarised): 18 s (5×5×5 k-mesh) and 19 s (300 k-points, light settings) on 4 vCPUs (Intel Xeon).", "r²SCAN relaxation, 5 runs (spin-polarised): from 8 s (6 atoms, 7×7×7 k-mesh, 4 steps) to 20 s (12 atoms, 196 k-points, 6 steps) on 16 vCPUs (AMD EPYC), summing to 68 s.", "r²SCAN single point, 6 runs (spin-polarised, light settings): from 15 s (6 atoms, 384 k-points) to 19 s (12 atoms, 150 k-points) on 4 vCPUs, summing to 1.7 min.", "r²SCAN single point, 10 runs (spin-polarised): from 7 s (12 atoms, 192 k-points, light settings) to 20 s (12 atoms, 480 k-points) on 16 vCPUs (AMD EPYC), summing to 2.0 min.", "r²SCAN single point with band energies (6 atoms, 10×10×10 k-mesh, bands at 546 k-points, spin-polarised): 20 s on 16 vCPUs (AMD EPYC).", "Together these used 66 vCPU-minutes."]}}